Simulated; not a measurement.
{"film": "amorphous In–Ga oxide (In:Ga = 2:1)", "defect": "one added H", "method": "Plane-wave PAW DFT in VASP 6.6.1, with the potentials In_d, Ga_d_GW, Zn, O and H, at 450 eV, in a periodic amorphous cell of about 72 metal atoms, made self-consistent at the one k-point (¼, ¼, ¼). Each run begins with a rough one in PBEsol, which in a charged cell gives a BRMIX warning, as it starts from neutral atoms. Every run is a single point at a structure that r²SCAN relaxed in our DFT code, in a cell that a learned potential had quenched. A defect's structure is a minimum from a search about one site. It needn't be the lowest there, nor its charge the stable one. The cell has one defect for about 100 O, and a uniform background cancels any charge. Its O are matched to the perfect film's by the least movement, which also names any vacant site, and a distance from the defect is from the nearest of that site and its H. The O K edge is the absorption of X-rays by one O's 1s electron, in the dipole approximation, as the mean of three polarisations. The cell is made self-consistent, without spin, with a whole 1s electron or half of one taken from that O and from the cell, in the meta-GGA r²SCAN or LAK. With that density held, the empty levels are found at four special k-points. A line's energy is its level, plus the cost in total energy of the whole hole in the same functional, plus one constant for each method, which puts crystalline ZnO's highest peak at 537.6 eV, the median of seven published spectra, which span 1.1 eV. Lines are Gaussians, 1 eV wide at half height, and there are no vibrations or excitations of a second electron. Everything is for 528 to 548 eV. The edge is where the cross-section first reaches 0.25 Mb, the mean energy is weighted by it, and a peak is a maximum that stands out by 3% of the highest. An initial-state shift is the depth of r²SCAN's 1s level with no hole, less the mean in the perfect cell. For that, the levels of the half of the atoms that lie furthest from the defect are aligned with the perfect cell's. The O is the hydroxyl's, or at a vacancy the one within 4 Å whose level the vacancy changes most, up or down. It's compared with the O at the same site of the perfect film. A film's spectrum would be the mean over all its O. The initial-state shifts aren't corrected for the charged defect's periodic images or background. In, Ga and Zn count as bonded to O within 2.65, 2.35 and 2.5 Å, and to H within 2.45, 2.2 and 2.25, and H to O within 1.3. Sites with no such form, which can be most of them, give no value. Two sites that lead to one form count once, and a quantity is over those that have it in all its methods.", "film's_making": "The film is modelled by 8 cubic, periodic and stoichiometric cells of 180 atoms, with no surface and no hydrogen of their own. A learned potential cooled each from a melt, at 10 K/ps from 1,900 to 700 K, at no pressure. r²SCAN relaxed the cells to zero pressure, though a cube keeps a shear stress of about 1 GPa, and aged them: it put a vacancy (neutral, and +2) or a proton at each O, or a hydride beside each metal atom, relaxed, undid that and relaxed again, and kept any form that was over 0.04 eV lower with no O–O or metal–metal bond. A wider search can still find lower ones. A sputtered or ALD film isn't made so, and its structure may differ.", "known_errors": "At three sites in r²SCAN with a whole hole, a 3×3×3 mesh in place of the four k-points changed the cross-section by 1% on average, and moved the edge and peaks by at most 0.1 eV, though a faint peak can come or go. No larger cell was tried, and no second code has repeated a spectrum.", "lab_check": "Six measured peaks of crystalline β-Ga₂O₃, In₂O₃ and Mg(OH)₂ were compared with our nearest ones. On the scale that we had fixed beforehand, from the highest peaks of ZnO and MgO, r²SCAN's with a whole hole were 1.0 eV off on average, or 30% of the peaks' spacing, which misses our bar of 15%. That matched different peaks of MgO, so after seeing the spectra we set the scale here on ZnO alone. On it the miss is 0.5 eV (15%) with a whole hole in either functional, which is no fresh test. Half a hole does as well on the oxides, but gives no separate first peak in the hydroxide. The heights weren't checked, and we found no measured spectrum of a film like these or of a defect.", "summary_of": "O K edges", "density_g/cm³": 6.44, "cells": 8, "the change from the perfect film in the edge of a hydroxyl's O at charge +1, in eV": {"values": 33, "how_many_of_those_are_of_a_form_that": {"leaves a lasting rearrangement of the film": 4, "lies over another that a wider search found at its site": 2}, "mean": {"r²SCAN, whole hole": 1.76, "r²SCAN, half a hole": 1.86, "LAK, whole hole": 1.87}, "standard_deviation": {"r²SCAN, whole hole": 0.33, "r²SCAN, half a hole": 0.31, "LAK, whole hole": 0.35}, "least": {"r²SCAN, whole hole": 1.06, "r²SCAN, half a hole": 1.37, "LAK, whole hole": 1.03}, "most": {"r²SCAN, whole hole": 2.39, "r²SCAN, half a hole": 2.47, "LAK, whole hole": 2.54}, "mean_by_the_atom's_neighbours,_or_for_a_hydroxyl's_H_by_its_O's": {"In2 (7 values)": {"r²SCAN, whole hole": 1.42, "r²SCAN, half a hole": 1.57, "LAK, whole hole": 1.53}, "In2Ga (4 values)": {"r²SCAN, whole hole": 1.99, "r²SCAN, half a hole": 2.16, "LAK, whole hole": 2.04}, "In3 (11 values)": {"r²SCAN, whole hole": 1.99, "r²SCAN, half a hole": 2.06, "LAK, whole hole": 2.13}, "InGa (3 values)": {"r²SCAN, whole hole": 1.64, "r²SCAN, half a hole": 1.77, "LAK, whole hole": 1.74}, "InGa2 (7 values)": {"r²SCAN, whole hole": 1.73, "r²SCAN, half a hole": 1.74, "LAK, whole hole": 1.82}}}, "the change from the perfect film in the mean energy of a hydroxyl's O at charge +1, in eV": {"values": 33, "how_many_of_those_are_of_a_form_that": {"leaves a lasting rearrangement of the film": 4, "lies over another that a wider search found at its site": 2}, "mean": {"r²SCAN, whole hole": 0.9, "r²SCAN, half a hole": 1.33, "LAK, whole hole": 0.93}, "standard_deviation": {"r²SCAN, whole hole": 0.25, "r²SCAN, half a hole": 0.26, "LAK, whole hole": 0.27}, "least": {"r²SCAN, whole hole": 0.3, "r²SCAN, half a hole": 0.75, "LAK, whole hole": 0.3}, "most": {"r²SCAN, whole hole": 1.42, "r²SCAN, half a hole": 1.95, "LAK, whole hole": 1.47}, "mean_by_the_atom's_neighbours,_or_for_a_hydroxyl's_H_by_its_O's": {"In2 (7 values)": {"r²SCAN, whole hole": 0.73, "r²SCAN, half a hole": 1.16, "LAK, whole hole": 0.74}, "In2Ga (4 values)": {"r²SCAN, whole hole": 0.76, "r²SCAN, half a hole": 1.22, "LAK, whole hole": 0.77}, "In3 (11 values)": {"r²SCAN, whole hole": 0.95, "r²SCAN, half a hole": 1.42, "LAK, whole hole": 0.98}, "InGa (3 values)": {"r²SCAN, whole hole": 0.95, "r²SCAN, half a hole": 1.4, "LAK, whole hole": 0.97}, "InGa2 (7 values)": {"r²SCAN, whole hole": 0.98, "r²SCAN, half a hole": 1.33, "LAK, whole hole": 1.03}}}, "the edge of a hydroxyl's O at charge +1, in eV": {"values": 33, "how_many_of_those_are_of_a_form_that": {"leaves a lasting rearrangement of the film": 4, "lies over another that a wider search found at its site": 2}, "mean": {"r²SCAN, whole hole": 533.42, "r²SCAN, half a hole": 533.43, "LAK, whole hole": 533.49}, "standard_deviation": {"r²SCAN, whole hole": 0.43, "r²SCAN, half a hole": 0.47, "LAK, whole hole": 0.43}, "least": {"r²SCAN, whole hole": 532.59, "r²SCAN, half a hole": 532.55, "LAK, whole hole": 532.62}, "most": {"r²SCAN, whole hole": 534.4, "r²SCAN, half a hole": 534.42, "LAK, whole hole": 534.48}, "mean_by_the_atom's_neighbours,_or_for_a_hydroxyl's_H_by_its_O's": {"In2 (7 values)": {"r²SCAN, whole hole": 532.92, "r²SCAN, half a hole": 532.94, "LAK, whole hole": 532.99}, "In2Ga (4 values)": {"r²SCAN, whole hole": 533.48, "r²SCAN, half a hole": 533.56, "LAK, whole hole": 533.5}, "In3 (11 values)": {"r²SCAN, whole hole": 533.33, "r²SCAN, half a hole": 533.28, "LAK, whole hole": 533.43}, "InGa (3 values)": {"r²SCAN, whole hole": 533.45, "r²SCAN, half a hole": 533.53, "LAK, whole hole": 533.53}, "InGa2 (7 values)": {"r²SCAN, whole hole": 533.96, "r²SCAN, half a hole": 534.02, "LAK, whole hole": 534.03}}}, "the mean energy of a hydroxyl's O at charge +1, in eV": {"values": 33, "how_many_of_those_are_of_a_form_that": {"leaves a lasting rearrangement of the film": 4, "lies over another that a wider search found at its site": 2}, "mean": {"r²SCAN, whole hole": 539.43, "r²SCAN, half a hole": 540.08, "LAK, whole hole": 539.44}, "standard_deviation": {"r²SCAN, whole hole": 0.32, "r²SCAN, half a hole": 0.35, "LAK, whole hole": 0.34}, "least": {"r²SCAN, whole hole": 538.8, "r²SCAN, half a hole": 539.4, "LAK, whole hole": 538.78}, "most": {"r²SCAN, whole hole": 540.15, "r²SCAN, half a hole": 540.77, "LAK, whole hole": 540.21}, "mean_by_the_atom's_neighbours,_or_for_a_hydroxyl's_H_by_its_O's": {"In2 (7 values)": {"r²SCAN, whole hole": 539.21, "r²SCAN, half a hole": 539.82, "LAK, whole hole": 539.21}, "In2Ga (4 values)": {"r²SCAN, whole hole": 539.31, "r²SCAN, half a hole": 539.98, "LAK, whole hole": 539.29}, "In3 (11 values)": {"r²SCAN, whole hole": 539.37, "r²SCAN, half a hole": 539.98, "LAK, whole hole": 539.39}, "InGa (3 values)": {"r²SCAN, whole hole": 539.47, "r²SCAN, half a hole": 540.19, "LAK, whole hole": 539.46}, "InGa2 (7 values)": {"r²SCAN, whole hole": 539.71, "r²SCAN, half a hole": 540.42, "LAK, whole hole": 539.74}}}}